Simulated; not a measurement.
{"formula": "LuV6Sn6", "space_group": "P6/mmm", "property": "orbital make-up of the electronic states", "method": {"name": "r²SCAN, with Löwdin's projections of the states", "program": "our DFT code", "known_error": "In our tests on 61 crystals, our DFT code and VASP agreed within 0.05 eV on a centre and 1 point on a share nine times in ten, but another choice of orbitals often changes a share by 10 to 60% of itself, and typically moves a centre by 0.1 eV, or by 0.3 for an early metal's d and 0.7 for a metal's p."}, "notes": ["Our DFT code projects the states on free atoms' orbitals, made orthogonal by Löwdin's method, and our own script averages over energy, so counts and shares are approximate.", "A shell's centre is the mean energy of the middle 80% of its filled states, over all its element's atoms, and its marks are the means around their 10% and 90% points. Its count includes its share of the bonds, so a formally empty shell has one too.", "Energies are from the Fermi level, and states are counted down to −12 eV, or −17 for Lu 5d, V 3d, Sn 5s and Sn 5p. A shell may have gaps between its marks, so its centre is a mean and needn't be a level. Weight in a distant band can pull a mark far out, and the centre too.", "Densities of states are of both spins, and are converged to about 5%, except beside narrow peaks and in dips. Those at the Fermi level are averaged over about 0.1 eV, so beside a steep edge they take in its tail.", "The rest of the states lies in shells that aren't named, such as most elements' outer s, or in no orbital, as between the atoms. Most metals' empty p shells aren't projected on, so their neighbours' counts and shares take in part of that weight.", "The d shell of Lu is wide enough to take in part of the neighbours' states, so its weight in the filled states and at the Fermi level can be too high.", "r²SCAN puts Lu's filled 4f levels too high, so their centre is too shallow.", "These states are calculated without spin–orbit coupling, which would split Lu 4f and Sn 5p."], "structure": {"cell": {"a": 5.455, "c": 9.202}, "sites": [["Lu", "1a", 0, 0, 0], ["V", "6i", 0.5, 0, 0.248], ["Sn", "2c", "1/3", "2/3", 0], ["Sn", "2d", "1/3", "2/3", 0.5], ["Sn", "2e", 0, 0, 0.3267]], "relaxed_in": "r²SCAN", "starting_structure": "a calculated one from the Open Quantum Materials Database"}, "values": {"filled_shells": {"Lu 5d": {"electrons_per_atom": 2.5, "centre_eV": -2.49, "lower_mark_eV": -7.7, "upper_mark_eV": -0.5}, "Lu 4f": {"electrons_per_atom": 14.0, "centre_eV": -4.88, "lower_mark_eV": -4.9, "upper_mark_eV": -4.8}, "V 3d": {"electrons_per_atom": 4.0, "centre_eV": -1.45, "lower_mark_eV": -3.7, "upper_mark_eV": -0.4}, "Sn 5s": {"electrons_per_atom": 1.4, "centre_eV": -7.72, "lower_mark_eV": -10.0, "upper_mark_eV": -3.7}, "Sn 5p": {"electrons_per_atom": 2.9, "centre_eV": -3.06, "lower_mark_eV": -6.8, "upper_mark_eV": -1.1}}, "states_at_the_fermi_level_per_eV_per_atom": 0.3, "mean_states_per_eV_per_atom_in_ranges_from_the_fermi_level": {"−1.5 to 0 eV": 1.03, "−0.3 to 0 eV": 0.49, "0 to 0.3 eV": 0.42, "0 to 1.5 eV": 0.83}, "shares_at_the_fermi_level_percent": {"V 3d": 77, "Sn 5p": 14, "Lu 5d": 4, "Sn 5s": 2, "the rest": 4}, "states_at_the_fermi_level_per_eV_per_atom_of_its_element": {"Lu 5d": 0.14, "Lu 4f": 0.001, "V 3d": 0.49, "Sn 5s": 0.011, "Sn 5p": 0.092}}, "ground_state": {"method": "r²SCAN", "program": "our DFT code", "energy_above_hull_meV_per_atom": 0, "magnetic_order": "none"}, "notes_on_the_results": {"notes": ["Within 1.5 eV of the Fermi level the density of states, per eV and atom and averaged over about 0.1 eV, is highest (1.92) at the upper end of that range. Within 1.5 eV of the Fermi level it is lowest (0.27) at +0.05 eV."]}, "run_times": {"this_property": ["Our DFT code, r²SCAN single point with density of states (13 atoms, 256 k-points, 1,372-point k-mesh for the density of states): 44 s on 16 vCPUs (Intel Xeon)."]}}